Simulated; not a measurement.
{"formula": "Cs2PtTeSe", "space_group": "Imm2", "property": "band gap", "method": {"name": "HSE06, without phonons or spin–orbit coupling, but for the values that name the coupling", "program": "dft", "known_error": "In our tests on nine compounds of Pd, Pt or Ir without moments, none an oxide, fluoride or chloride, HSE06 missed the measured gap by 0.3 eV on average, either way."}, "notes": ["HSE06's band edges were sought on its k-mesh, at points where the ground state's bands lie at or near their edges, and where its own levels pointed to a narrower gap. So a place that symmetry doesn't fix is usually taken from those bands, and is only rough.", "The change that spin–orbit coupling makes to the gap is from HSE06 made self-consistent with it.", "Coordinates of k are in the reciprocal axes of the conventional cell."], "values": {"band_gap_eV": 1.87, "gap_type": "indirect", "valence_top_at": "Γ", "conduction_bottom_at": "near k = (0.28, 0, 0.56)", "least_direct_gap_eV": 2.42, "least_direct_gap_at": "zone-boundary point k = (0.5, 0.5, 0.5)", "band_gap_with_spin_orbit_eV": 1.82, "least_direct_gap_with_spin_orbit_eV": 2.34}, "structure": {"cell": {"a": 3.926, "b": 10.944, "c": 8.034}, "sites": [["Cs", "4d", 0, 0.196, 0], ["Pt", "2a", 0, 0, 0.474], ["Te", "2b", 0, 0.5, 0.1912], ["Se", "2b", 0, 0.5, 0.7754]], "relaxed_in": "r²SCAN+rVV10", "starting_structure": "a calculated one from the Open Quantum Materials Database"}, "ground_state": {"method": "r²SCAN+rVV10", "program": "dft", "energy_above_hull_meV_per_atom": 15, "band_gap_eV": 1.17, "band_gap_with_spin_orbit_eV": 1.11, "magnetic_order": "none"}, "run_times": {"this_property": ["HSE06 single point with band energies, 2 runs (5 atoms): 11 s (24 k-points, bands at 2 k-points) and 28 s (128 k-points, bands at 4 k-points) on 16 vCPUs (Intel Xeon).", "HSE06+SOC single point with band energies (5 atoms, 24 k-points, bands at 2 k-points): 52 s on 16 vCPUs (Intel Xeon).", "Together these used 24 vCPU-minutes."]}}